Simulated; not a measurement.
{"formula": "Ag8GeS6", "space_group": "Pna2_1", "property": "the band gap in the modified Becke–Johnson potential, a semilocal stand-in for a hybrid", "method": {"name": "the mBJ potential, starting from the crystal as relaxed in r²SCAN", "program": "VASP 6.6.1", "run_in": "mBJ", "in_general": "Tran and Blaha's potential (2009) is made for gaps. It is self-consistent on the ground state's structure and magnetic order, without spin–orbit coupling. In our tests against measured gaps, it erred by 0.2 eV without bias for 29 common s–p semiconductors, where r²SCAN was 0.55 too low. mBJ averaged 0.7 too low for wide-gap insulators, 0.4 for empty d shells and 1.3 for copper(I). Open d shells can be far off. VASP gives the potential and its levels, and our own scripts find the band edges.", "caveats": ["The authors of mBJ fitted its two parameters to the measured band gaps of 23 solids, and this crystal may have been among them."]}, "values": {"band_gap_in_mBJ_in_eV": 1.48, "excess_of_the_least_direct_gap_over_the_band_gap_in_mBJ_in_eV": 0}, "structure": {"cell": {"a": 15.187, "b": 7.489, "c": 10.618}, "sites": [["Ag", "4a", 0.0137, 0.0175, 0], ["Ag", "4a", 0.059, 0.2337, 0.2236], ["Ag", "4a", 0.0683, 0.5725, 0.9048], ["Ag", "4a", 0.0911, 0.6064, 0.5825], ["Ag", "4a", 0.1324, 0.2698, 0.7582], ["Ag", "4a", 0.2234, 0.0057, 0.9714], ["Ag", "4a", 0.2305, 0.8765, 0.5755], ["Ag", "4a", 0.2407, 0.6353, 0.7945], ["Ge", "4a", 0.1234, 0.7317, 0.2372], ["S", "4a", 0.004, 0.7274, 0.1164], ["S", "4a", 0.1139, 0.8259, 0.7549], ["S", "4a", 0.1204, 0.2709, -0.0056], ["S", "4a", 0.1217, 0.4942, 0.3631], ["S", "4a", 0.1276, 0.9727, 0.3612], ["S", "4a", 0.2402, 0.7286, 0.1125]], "relaxed_in": "r²SCAN", "starting_structure": "a measured one from the Crystallography Open Database"}, "notes_on_the_results": {"notes": ["Band gap in mBJ, by VASP, on the structure that r²SCAN gave: 1.48 eV, direct, at Γ.", "The potential's strength c, which follows from the cell's mean of |∇ρ|/ρ, is 1.28. Becke and Johnson's own potential has c = 1.", "Band gap in r²SCAN itself, by our DFT code in the ground state: 0.95 eV, direct, at Γ."]}, "run_times": {"this_calculation": ["VASP, mBJ ground state and band-edge search (60 atoms, 16 k-points): 2.2 h on 60 vCPUs (Intel Xeon)."]}}